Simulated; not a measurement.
{"material": "amorphous SiO₂/largely crystalline HfO₂ with an oxide layer of 50% Gd and 50% Nb", "family": "dipole layers between amorphous silica and largely crystalline hafnia", "design": {"dopant": "Nb", "codopant": "Gd", "share": 50}, "added_cations_1e14_per_cm2": {"Gd": 3.63, "Nb": 3.63}, "method": "Learned potentials made this structure. NEP89 quenched the two films, and PET-MAD relaxed them, and then, with every mass set to 25 u, melted the middle of the stack at 5000 K, held it at 3200 K for 4.5 ps, cooled it to 1400 K in 9 ps and then to 100 K, and relaxed it. r²SCAN in VASP at 420 eV (PAW, Γ point, dipole correction) then relaxed it for up to 12 steps, towards 0.12 eV/Å. Atoms tagged 0 stayed where the potentials put them, and those tagged 2 moved as one body. A threshold shift is the vacuum step of a blank, which is the same stack with a layer of HfO₂, less this stack's. The learned potential is poor for open 4f shells, so it melted Y in place of Gd, and only the DFT relaxation tells the two apart. There Gd is trivalent, with its 4f electrons held in the core, so their levels are left out of the gap. Our DFT code has no PAW file of Eu, Gd or Yb with 4f in the core, so VASP calculated these cells. The undoped ones are our DFT code's.", "check_against_measurements": "This method missed its check: for six elements, differences between mean shifts were 0.32 V off, where 0.25 was allowed and predicting no change gives 0.44. That supports a large change's direction, and not its size. The other quantities are unchecked. Measured with Gd alone, in other stacks: about −0.35 V from a cap of unknown dose, though +0.11 V without the gate's silicon overlayer (Caraveo-Frescas et al., Applied Physics Letters, 2012). No measured shift was compared for Nb.", "limits": "There is no silicon channel, gate metal or fixed charge, and the layer was put at the interface by hand. The potentials have no explicit long-range electrostatics. PET-MAD's energies favour large dipoles more than r²SCAN's do, so it probably exaggerates differences between layers. The slab's free faces can set its gap. The melt's height is fixed by an assumed volume for each oxide, which the added thickness mostly repeats.", "note": "This is one small glass. Its step scatters from glass to glass by 0.6 to 1.2 V, depending on the layer, so only the mean of many is a prediction. A state's shares are of its weight inside VASP's PAW spheres, and another division would give other shares.", "zero_of_the_shifts": "The blank only adds HfO₂ to HfO₂, which should shift nothing, yet its vacuum step lies 0.26 ± 0.05 V from that of the stack with no layer, for an unknown cause. So the zero of these shifts is unsure by about that much, and those from the blank were mostly more negative than the measured ones. This layer's mean shift is negative from the blank and positive from the stack with no layer, so the calculation doesn't show which way it moves a threshold.", "threshold_shift_of_all_cells_V": {"mean": -0.213, "standard_error": 0.074, "cells": 127, "mean_from_the_stack_with_no_layer": 0.05}, "r2SCAN": {"vacuum_step_hafnia_less_silica_eV": -0.472, "slab_gap_eV": 3.375, "highest_filled_state_shares": {"O": 0.92, "Si": 0.0, "Hf": 0.04, "Nb": 0.01, "Gd": 0.03}, "lowest_empty_state_shares": {"O": 0.14, "Si": 0.0, "Hf": 0.05, "Nb": 0.8, "Gd": 0.01}, "threshold_shift_V": -1.155, "largest_force_left_eV_per_angstrom": 0.25, "dopants": {"Gd": {"effective_coordination_number": 4.82, "oxygen_bond_angstrom": 2.247, "share_of_its_oxygens_on_Si": 0.31, "share_of_its_oxygens_on_Hf": 0.38}, "Nb": {"effective_coordination_number": 4.48, "oxygen_bond_angstrom": 1.931, "share_of_its_oxygens_on_Si": 0.24, "share_of_its_oxygens_on_Hf": 0.35}}, "Si_O_Si_bridges": 44, "oxygens_on_one_Si": 8, "O_O_bonds": 0}, "structure_from_the_learned_potentials": {"cell_angstrom": [10.5, 10.5, 30.0], "elements": "O O O Si O Si Si Si O O O O O O Si O Si Si O O O O O O Si O Si O O Si Si Si O Si O O O Si Si O O O O O O O O Si O O O Si O Si O O O O O O Si O Si O Si O Si O Si O Si O O O O O O O Hf O O O O O O Hf Hf Hf O Hf O Hf O O Hf O O O O O O O O O O Hf O O Hf O O O O Hf O Hf Hf O O O O Hf O Hf O O Hf O O O Hf Hf O O Hf Hf Hf Hf O Hf Hf O O Hf O Nb O O O Nb O O O O Gd O Nb O Gd O O O O Gd O Nb O Gd", "tags": "101000111111111001111000110001010101111100111011101011100000001001110000112112112122122211111222121211211222112211112222212112211111212222212221111111111111111111111111", "positions_angstrom": [[6.457, 7.115, 11.682], [4.009, 0.845, 5.979], [1.451, 2.805, 12.489], [4.506, 9.771, 6.094], [3.148, 3.468, 6.447], [2.521, 4.906, 7.043], [3.716, 5.076, 9.967], [9.075, 1.943, 10.017], [3.691, 7.419, 13.331], [2.472, 3.234, 15.001], [6.406, 10.16, 15.642], [9.061, 7.208, 12.42], [3.022, 6.197, 10.904], [8.863, 4.467, 14.732], [5.395, 2.175, 12.406], [4.399, 2.02, 8.339], [7.486, 9.611, 6.286], [3.899, 2.086, 9.945], [6.452, 3.33, 12.61], [2.646, 1.179, 10.513], [7.545, 9.349, 12.303], [7.993, 0.663, 6.144], [10.472, 0.589, 6.529], [8.596, 8.468, 5.871], [7.573, 9.898, 10.79], [7.758, 5.938, 9.84], [9.773, 7.464, 6.427], [3.448, 8.718, 5.383], [9.188, 4.302, 8.557], [1.355, 1.502, 11.47], [3.411, 1.947, 7.042], [8.909, 4.85, 10.018], [0.634, 7.739, 5.538], [2.667, 3.42, 13.396], [2.069, 1.305, 7.7], [0.368, 7.944, 10.485], [1.16, 6.814, 12.643], [7.566, 7.768, 12.725], [2.744, 6.436, 12.526], [8.129, 0.922, 10.838], [2.666, 6.396, 6.335], [0.243, 10.16, 8.924], [8.631, 8.999, 9.942], [3.322, 3.558, 10.333], [2.871, 4.97, 13.183], [9.349, 5.873, 6.354], [6.122, 9.774, 10.048], [10.429, 6.89, 11.635], [10.13, 5.444, 10.889], [8.902, 1.745, 8.423], [5.204, 1.759, 10.839], [9.834, 4.478, 7.068], [5.313, 5.181, 10.196], [6.019, 1.049, 14.945], [0.104, 1.877, 10.495], [1.863, 9.152, 7.223], [10.144, 7.732, 8.004], [6.03, 9.548, 5.513], [9.42, 3.087, 6.263], [0.948, 4.583, 7.217], [9.185, 1.55, 6.822], [3.348, 5.159, 8.4], [6.277, 6.461, 10.217], [7.209, 9.273, 7.848], [2.166, 7.961, 6.109], [5.805, 0.882, 13.347], [10.089, 8.715, 9.316], [8.557, 3.388, 10.703], [1.078, 0.036, 7.584], [4.611, 9.432, 7.692], [5.838, 8.989, 8.646], [5.655, 7.423, 9.035], [4.374, 4.085, 17.335], [10.223, 9.374, 14.772], [1.636, 4.341, 24.565], [5.752, 0.751, 20.945], [8.79, 0.623, 17.226], [4.075, 0.832, 24.614], [9.748, 7.812, 19.244], [0.537, 9.577, 18.982], [1.672, 2.594, 22.608], [8.552, 9.54, 19.108], [1.635, 0.84, 24.561], [6.888, 7.835, 24.565], [0.696, 1.553, 16.166], [5.513, 4.335, 23.091], [0.265, 4.337, 23.089], [8.181, 6.084, 24.189], [0.604, 4.328, 20.93], [7.158, 2.615, 20.458], [6.105, 9.884, 18.719], [1.945, 6.118, 20.443], [5.891, 5.948, 18.999], [4.078, 4.334, 24.615], [5.513, 0.833, 23.092], [9.326, 0.836, 24.617], [0.588, 6.176, 19.016], [1.674, 9.585, 22.607], [8.8, 7.983, 17.15], [9.329, 4.336, 24.615], [3.484, 9.509, 18.92], [8.311, 4.321, 20.746], [9.644, 2.588, 22.799], [2.481, 0.229, 15.006], [0.534, 2.506, 18.982], [8.179, 9.583, 24.19], [9.649, 9.589, 22.801], [4.396, 2.583, 22.802], [7.145, 9.595, 20.556], [3.046, 0.909, 20.572], [6.923, 6.086, 22.606], [9.647, 6.086, 22.796], [8.577, 6.051, 18.908], [4.527, 0.746, 19.195], [0.537, 7.842, 20.948], [9.693, 0.836, 19.205], [8.178, 2.585, 24.192], [4.398, 9.582, 22.799], [6.924, 9.58, 22.608], [6.888, 4.338, 24.562], [1.637, 7.834, 24.559], [7.602, 9.562, 17.197], [1.674, 6.082, 22.603], [9.808, 4.351, 19.207], [3.108, 4.066, 20.282], [4.398, 6.083, 22.799], [0.262, 0.839, 23.092], [7.152, 4.282, 16.951], [0.502, 0.82, 20.961], [5.783, 7.926, 20.75], [1.94, 9.53, 20.424], [1.765, 2.503, 20.53], [9.329, 7.834, 24.612], [8.284, 0.893, 20.702], [0.265, 7.835, 23.087], [5.516, 7.833, 23.092], [2.929, 6.083, 24.187], [2.928, 2.585, 24.19], [4.078, 7.833, 24.616], [7.254, 6.062, 20.507], [2.929, 9.582, 24.189], [6.921, 2.584, 22.609], [6.885, 0.834, 24.562], [4.589, 7.789, 18.976], [8.537, 2.641, 18.886], [4.652, 4.492, 19.184], [5.393, 5.184, 14.96], [3.033, 7.813, 20.648], [7.149, 7.482, 14.241], [5.698, 3.759, 16.004], [3.943, 2.569, 12.976], [9.928, 4.451, 17.214], [0.983, 0.273, 12.457], [5.76, 4.362, 20.939], [8.58, 5.901, 16.347], [7.072, 2.305, 15.205], [2.582, 1.68, 16.121], [8.336, 7.79, 20.764], [8.47, 3.217, 13.142], [3.43, 6.083, 18.928], [5.567, 2.612, 19.104], [3.182, 1.59, 17.897], [5.245, 7.807, 17.085], [5.11, 7.391, 14.956], [4.761, 1.848, 15.684], [0.465, 0.358, 14.355], [9.545, 1.623, 14.165], [9.142, 2.652, 16.285]]}, "structure_after_r2SCAN": {"cell_angstrom": [10.5, 10.5, 30.0], "elements": "O O O Si O Si Si Si O O O O O O Si O Si Si O O O O O O Si O Si O O Si Si Si O Si O O O Si Si O O O O O O O O Si O O O Si O Si O O O O O O Si O Si O Si O Si O Si O Si O O O O O O O Hf O O O O O O Hf Hf Hf O Hf O Hf O O Hf O O O O O O O O O O Hf O O Hf O O O O Hf O Hf Hf O O O O Hf O Hf O O Hf O O O Hf Hf O O Hf Hf Hf Hf O Hf Hf O O Hf O Nb O O O Nb O O O O Gd O Nb O Gd O O O O Gd O Nb O Gd", "tags": "101000111111111001111000110001010101111100111011101011100000001001110000112112112122122211111222121211211222112211112222212112211111212222212221111111111111111111111111", "positions_angstrom": [[6.432, 7.099, 11.669], [4.009, 0.845, 5.979], [1.356, 2.603, 12.498], [4.506, 9.771, 6.094], [3.148, 3.468, 6.447], [2.521, 4.906, 7.043], [3.69, 5.04, 9.97], [9.044, 1.927, 10.008], [3.653, 7.268, 13.337], [2.345, 3.042, 14.991], [6.268, 9.801, 15.5], [9.042, 7.134, 12.333], [2.971, 6.122, 10.921], [8.891, 4.077, 14.602], [5.286, 2.032, 12.41], [4.399, 2.02, 8.339], [7.486, 9.611, 6.286], [3.866, 2.059, 9.926], [6.315, 3.19, 12.738], [2.612, 1.133, 10.439], [7.574, 9.295, 12.308], [7.993, 0.663, 6.144], [10.472, 0.589, 6.529], [8.596, 8.468, 5.871], [7.574, 9.874, 10.805], [7.736, 5.904, 9.846], [9.773, 7.464, 6.427], [3.448, 8.718, 5.383], [9.188, 4.302, 8.557], [1.312, 1.361, 11.409], [3.411, 1.947, 7.042], [8.901, 4.831, 10.017], [0.634, 7.739, 5.538], [2.556, 3.255, 13.392], [2.069, 1.305, 7.7], [0.385, 7.927, 10.481], [1.119, 6.724, 12.65], [7.579, 7.702, 12.7], [2.688, 6.3, 12.546], [8.102, 0.916, 10.863], [2.666, 6.396, 6.335], [0.243, 10.16, 8.924], [8.64, 9.009, 9.936], [3.285, 3.524, 10.322], [2.756, 4.802, 13.151], [9.349, 5.873, 6.354], [6.129, 9.764, 10.052], [10.435, 6.838, 11.599], [10.165, 5.416, 10.812], [8.902, 1.745, 8.423], [5.165, 1.726, 10.816], [9.834, 4.478, 7.068], [5.286, 5.163, 10.192], [5.963, 0.734, 14.833], [0.066, 1.834, 10.47], [1.863, 9.152, 7.223], [10.144, 7.732, 8.004], [6.03, 9.548, 5.513], [9.42, 3.087, 6.263], [0.948, 4.583, 7.217], [9.185, 1.55, 6.822], [3.348, 5.159, 8.4], [6.255, 6.44, 10.208], [7.209, 9.273, 7.848], [2.166, 7.961, 6.109], [5.715, 0.656, 13.221], [10.099, 8.708, 9.324], [8.52, 3.368, 10.684], [1.078, 0.036, 7.584], [4.611, 9.432, 7.692], [5.838, 8.989, 8.646], [5.655, 7.423, 9.035], [4.312, 3.716, 17.161], [10.323, 8.926, 14.582], [1.471, 3.937, 24.435], [5.593, 0.357, 20.86], [8.646, 0.2, 17.142], [3.91, 0.428, 24.485], [9.595, 7.415, 19.149], [0.4, 9.178, 18.88], [1.506, 2.19, 22.478], [8.416, 9.132, 19.02], [1.47, 0.437, 24.431], [6.723, 7.432, 24.436], [0.674, 1.099, 16.072], [5.348, 3.931, 22.962], [0.1, 3.934, 22.959], [8.016, 5.68, 24.059], [0.438, 3.916, 20.805], [7.02, 2.216, 20.352], [6.012, 9.614, 18.641], [1.789, 5.711, 20.322], [5.742, 5.563, 18.897], [3.913, 3.93, 24.486], [5.348, 0.429, 22.962], [9.161, 0.433, 24.487], [0.44, 5.787, 18.915], [1.508, 9.182, 22.477], [8.676, 7.627, 17.072], [9.164, 3.932, 24.485], [3.376, 9.108, 18.851], [8.146, 3.927, 20.635], [9.479, 2.185, 22.669], [2.552, -0.028, 14.788], [0.381, 2.082, 18.852], [8.014, 9.18, 24.061], [9.484, 9.185, 22.672], [4.231, 2.18, 22.672], [7.004, 9.216, 20.452], [2.871, 0.52, 20.451], [6.758, 5.683, 22.476], [9.482, 5.682, 22.666], [8.438, 5.658, 18.814], [4.399, 0.355, 19.126], [0.385, 7.448, 20.834], [9.545, 0.418, 19.108], [8.013, 2.182, 24.062], [4.233, 9.179, 22.669], [6.759, 9.176, 22.478], [6.723, 3.934, 24.432], [1.472, 7.431, 24.429], [7.433, 9.158, 17.13], [1.509, 5.679, 22.473], [9.648, 3.952, 19.113], [2.92, 3.657, 20.131], [4.233, 5.68, 22.669], [0.097, 0.436, 22.962], [7.108, 3.904, 16.858], [0.335, 0.421, 20.843], [5.626, 7.548, 20.638], [1.797, 9.132, 20.315], [1.593, 2.094, 20.41], [9.164, 7.43, 24.482], [8.131, 0.492, 20.595], [0.1, 7.431, 22.957], [5.351, 7.429, 22.962], [2.764, 5.679, 24.058], [2.763, 2.182, 24.06], [3.913, 7.429, 24.486], [7.11, 5.664, 20.397], [2.764, 9.178, 24.06], [6.756, 2.18, 22.479], [6.72, 0.431, 24.432], [4.449, 7.372, 18.922], [8.401, 2.242, 18.795], [4.504, 4.07, 19.053], [5.437, 5.099, 14.946], [2.873, 7.406, 20.539], [7.19, 7.342, 14.205], [5.676, 3.503, 15.807], [3.822, 2.378, 12.967], [9.834, 4.076, 17.142], [0.971, 0.031, 12.258], [5.605, 3.956, 20.822], [8.522, 5.54, 16.207], [7.07, 1.931, 15.083], [2.566, 1.395, 16.007], [8.173, 7.39, 20.658], [8.403, 2.784, 13.063], [3.276, 5.702, 18.806], [5.44, 2.202, 19.005], [3.12, 1.221, 17.804], [5.328, 7.572, 17.105], [5.122, 7.334, 14.92], [4.716, 1.554, 15.545], [0.516, -0.024, 14.21], [9.529, 1.197, 14.074], [9.123, 2.218, 16.211]]}, "run_times": ["melt and quench of 2 cells with the learned potential PET-MAD, 64 runs (168 atoms): 2,176 to 6,065 s each on 4 vCPUs (AMD EPYC, Intel Xeon).", "r²SCAN relaxation in VASP, 128 runs (168 atoms): 936 to 8,833 s each on 16 vCPUs (AMD EPYC, Intel Xeon).", "HSE06 single point in VASP, 4 runs (168 atoms): 1,689 to 2,091 s each on 16 vCPUs (AMD EPYC)."]}